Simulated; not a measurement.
{"formula": "Ti5Se2Te2", "space_group": "I4/m", "property": "random alloy", "of": {"alloy": "Ti5(Se1-xTex)4", "x": 0.5}, "method": {"name": "r²SCAN on a special quasirandom cell of 54 atoms, at 0 K and without the entropy of mixing", "program": "The DFT code, and icet 4.0 for the arrangement", "known_error": "We have no test on such alloys, and in our tests on eight alloys of two metals, the mixing energy missed the measured or fitted one by 17 meV per atom on average, and by 48 in Cu–Au."}, "notes": ["In our tests on metals, r²SCAN made strong magnets' moments 14% too large on average, and gave moments to many that have no magnetic order, which can also shift a mixing energy.", "Without a U, r²SCAN's gap in a compound with moments on an open d shell can be several times too narrow, or missing.", "The distances are means over each shared site's 6 nearest atoms."], "structure": {"cell": {"a": 10.054, "c": 3.719}, "sites": [["Ti", "2a", 0, 0, 0], ["Ti", "8h", 0.312, 0.3855, 0], [{"Se": 0.5, "Te": 0.5}, "8h", 0.0653, 0.2701, 0]], "relaxed_in": "r²SCAN", "starting_structure": "one between the relaxed Ti5Se4 and Ti5Te4, both begun in the structure of Ti5Se4, which is a calculated one from the Materials Project"}, "values": {"mixing_energy_meV_per_atom": 21.9, "interaction_parameter_eV_per_shared_site": 0.197, "formation_energy_eV_per_atom": -0.962, "net_spin_moment_μB_per_atom": null, "mean_sizes_of_spin_moments_in_atomic_spheres_μB": {"Ti": 0.75}, "density_g_per_cm3": 5.77, "volume_Å3_per_atom": 20.88, "volume_above_vegards_law_percent": 0.7, "mean_nearest_neighbour_distances_Å": {"Ti–Se": 2.67, "Ti–Te": 2.82}}, "ground_state": {"method": "r²SCAN", "program": "dft", "energy_above_hull_meV_per_atom": 22}, "notes_on_the_results": {"notes": ["The mixing energy takes the end members on the cell's own k-points, and would be 21.9 meV per atom with them on their usual meshes. In our tests on small cells of metals, the k-points left errors of up to 4 meV per atom in the mixing energy.", "The cell's spins were started in the antiferromagnetic order that was found for Ti5Te4. No other start was tried, so a lower state may exist, and a real alloy's spins may be disordered. The mixing energy is taken from each end member's own lowest state, which for Ti5Se4 is antiferromagnetic.", "The structure is the supercell's average, in Ti5Se4's symmetry, and the atoms lie up to 0.22 Å from its sites. A learned potential took the relaxation's first steps, and DFT finished it.", "The formation energy is relative to ω-Ti (lower in r²SCAN than its usual form), trigonal Se and trigonal Te.", "The cell's net moment of 0.01 μB per atom doesn't count as a value, since it may depend on this one arrangement, and on how its spins were started."]}, "run_times": {"this_property": ["r²SCAN single point, 10 runs (9 atoms): from 8 s (192 k-points, light settings) to 92 s (192 k-points, spin-polarised, light settings) on 4 vCPUs (AMD EPYC), summing to 4.2 min.", "r²SCAN single point, 8 runs (spin-polarised): from 10 s (18 atoms, 96 k-points, light settings) to 87 s (18 atoms, 324 k-points) on 16 vCPUs (AMD EPYC), summing to 3.8 min.", "r²SCAN relaxation, 4 runs: from 10 s (9 atoms, 324 k-points, 6 steps) to 1.8 min (18 atoms, 140 k-points, spin-polarised, 8 steps) on 16 vCPUs (AMD EPYC), summing to 2.5 min.", "r²SCAN single point with band energies (18 atoms, 324 k-points, bands at 370 k-points, spin-polarised): 2.4 min on 16 vCPUs (AMD EPYC).", "The learned potential PET-MAD, first guess at the structure, which DFT may not use (9 atoms): 10 s on 4 vCPUs (AMD EPYC).", "r²SCAN single point, 13 runs (9 atoms): from 10 s (160 k-points, light settings) to 44 s (160 k-points, spin-polarised, light settings) on 4 vCPUs (Intel Xeon), summing to 4.4 min.", "r²SCAN single point, 16 runs: from 6 s (9 atoms, 160 k-points, spin-polarised, light settings) to 3.7 min (54 atoms, 100 k-points, spin-polarised) on 16 vCPUs, summing to 11 min.", "r²SCAN relaxation, 5 runs: from 7 s (9 atoms, 192 k-points, 5 steps) to 6.7 min (54 atoms, 48 k-points, spin-polarised, 7 steps) on 16 vCPUs, summing to 8.1 min.", "r²SCAN single point with band energies (18 atoms, 324 k-points, bands at 292 k-points, spin-polarised): 77 s on 16 vCPUs (AMD EPYC).", "The learned potential PET-OMat, relaxations of the shaken end members, with the choice of their supercell (54 atoms): 24 s on 4 vCPUs (AMD EPYC).", "icet and the learned potential PET-OMat, search for a special quasirandom structure, and its relaxation to start DFT from (54 atoms): 30 s on 4 vCPUs (AMD EPYC).", "Together these used 8.5 vCPU-hours.", "Its runs, timed or not, include those on its pure end members."]}}